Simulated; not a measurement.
{"formula": "Ag2CuRhF6", "space_group": "P2_1/c", "property": "elastic stiffness", "method": {"name": "r²SCAN, from the stresses under strains of about 1% with the atoms relaxed, at 0 K", "program": "dft", "known_error": "In our tests of r²SCAN on semiconductors and insulators without moments, the bulk modulus was typically 6% from the measured one (167 crystals), and the shear modulus 4%, mostly too high (57). The strained cells have tetrahedra with Blöchl's correction."}, "notes": ["The constants are the independent ones, in Voigt's notation, with x along a and y in the plane of a and b.", "The first three moduli are a polycrystal's, as Hill's means of Reuss's and Voigt's bounds, and they give the sound speeds and the Debye temperature. The hydrostatic bulk modulus is a single crystal's, in the limit of zero pressure. The minimum conductivity is Cahill's estimate of what vibrations alone would carry in the same solid fully disordered, at high temperature, and isn't the crystal's.", "An elastically stable crystal can still have unstable vibrations.", "The remaining notes are on the crystal's structure and ground state.", "r²SCAN puts Cu's and Ag's filled d levels too high, so such a compound's gap is typically 1 to 2 eV too narrow, and can close."], "structure": {"cell": {"a": 5.7, "b": 5.65, "c": 9.772, "beta": 125.39}, "sites": [["Ag", "4e", 0.2386, 0.0431, 0.7483], ["Cu", "2a", 0, 0, 0], ["Rh", "2d", 0.5, 0, 0.5], ["F", "4e", 0.1694, 0.2041, 0.4561], ["F", "4e", 0.2507, 0.7121, 0.4531], ["F", "4e", 0.3422, 0.0126, 0.2531]], "relaxed_in": "r²SCAN", "starting_structure": "a calculated one from the Alexandria database"}, "values": {"bulk_modulus_GPa": 90.9, "shear_modulus_GPa": 11.9, "young_modulus_GPa": 34.1, "poisson_ratio": 0.44, "elastically_stable": true, "elastic_constants_GPa": {"C11": 113, "C12": 85.6, "C13": 89.5, "C22": 97.6, "C23": 78.1, "C33": 110, "C44": 13.2, "C55": 13.9, "C66": 10.3, "C15": 0.6, "C25": -0.1, "C35": 0.5, "C46": -0.1}, "density_g_per_cm3": 6.42, "hydrostatic_bulk_modulus_GPa": 89.9, "bulk_modulus_bounds_GPa": [89.9, 92.0], "shear_modulus_bounds_GPa": [11.7, 12.0], "universal_anisotropy_index": 0.16, "bulk_over_shear_modulus": 7.67, "young_moduli_along_x_y_z_GPa": [29.0, 30.1, 36.4], "linear_compressibilities_along_x_y_z_per_TPa": [1.22, 6.26, 3.64], "longitudinal_sound_speed_km_per_s": 4.08, "transverse_sound_speed_km_per_s": 1.36, "mean_sound_speed_km_per_s": 1.55, "debye_temperature_K": 197, "minimum_lattice_thermal_conductivity_W_per_m_K": 0.69}, "ground_state": {"method": "r²SCAN", "program": "dft", "energy_above_hull_meV_per_atom": 68, "magnetic_order": "none"}, "run_times": {"this_property": ["r²SCAN relaxation in a fixed cell for the elastic constants, 8 runs (20 atoms, 800 k-points): from 44 s (4 steps) to 2.7 min (5 steps) on 16 vCPUs, summing to 13 min."]}}